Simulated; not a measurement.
{"formula": "Sc8ZrN6", "space_group": "R-3", "property": "orbital make-up of the electronic states", "method": {"name": "r²SCAN, with Löwdin's projections of the states", "program": "our DFT code", "known_error": "In our tests on 61 crystals, our DFT code and VASP agreed within 0.05 eV on a centre and 1 point on a share nine times in ten, but another choice of orbitals often changes a share by 10 to 60% of itself, and typically moves a centre by 0.1 eV, or by 0.3 for an early metal's d and 0.7 for a metal's p."}, "notes": ["Our DFT code projects the states on free atoms' orbitals, made orthogonal by Löwdin's method, and our own script averages over energy, so counts and shares are approximate.", "A shell's centre is the mean energy of the middle 80% of its filled states, over all its element's atoms, and its marks are the means around their 10% and 90% points. Its count includes its share of the bonds, so a formally empty shell has one too.", "What a shell has below the lowest energy that is counted, as in the 2s bands of N, O and F, is left out, so its count can be short.", "Energies are from the Fermi level, and states are counted down to −12 eV. A shell may have gaps between its marks, so its centre is a mean and needn't be a level. Weight in a distant band can pull a mark far out, and the centre too.", "Densities of states are of both spins, and are converged to about 5%, except beside narrow peaks and in dips. Those at the Fermi level are averaged over about 0.1 eV, so beside a steep edge they take in its tail.", "The rest of the states lies in shells that aren't named, such as most elements' outer s, or in no orbital, as between the atoms. Most metals' empty p shells aren't projected on, so their neighbours' counts and shares take in part of that weight.", "The d shell of Sc is wide enough to take in part of the neighbours' states, so its weight in the filled states and at the Fermi level can be too high."], "structure": {"cell": {"a": 5.575, "c": 23.778}, "sites": [["Sc", "6c", 0, 0, 0.3334], ["Sc", "18f", 0.0003, 0.3359, 0.8953], ["Zr", "3a", 0, 0, 0], ["N", "18f", 0.0001, 0.3338, 0.0566]], "relaxed_in": "r²SCAN", "starting_structure": "a calculated one from the Alexandria database"}, "values": {"filled_shells": {"Sc 3d": {"electrons_per_atom": 1.6, "centre_eV": -2.73, "lower_mark_eV": -5.2, "upper_mark_eV": -0.4}, "Zr 4d": {"electrons_per_atom": 2.5, "centre_eV": -3.62, "lower_mark_eV": -5.7, "upper_mark_eV": -0.4}, "N 2p": {"electrons_per_atom": 4.2, "centre_eV": -4.43, "lower_mark_eV": -5.6, "upper_mark_eV": -3.5}}, "states_at_the_fermi_level_per_eV_per_atom": 0.33, "mean_states_per_eV_per_atom_in_ranges_from_the_fermi_level": {"−1.5 to 0 eV": 0.35, "−0.3 to 0 eV": 0.31, "0 to 0.3 eV": 0.31, "0 to 1.5 eV": 0.6}, "shares_at_the_fermi_level_percent": {"Sc 3d": 77, "Zr 4d": 14, "N 2p": 5, "the rest": 4}, "states_at_the_fermi_level_per_eV_per_atom_of_its_element": {"Sc 3d": 0.47, "Zr 4d": 0.7, "N 2p": 0.037}}, "ground_state": {"method": "r²SCAN", "program": "our DFT code", "energy_above_hull_meV_per_atom": 30, "magnetic_order": "none"}, "notes_on_the_results": {"notes": ["Within 1.5 eV of the Fermi level the density of states, per eV and atom and averaged over about 0.1 eV, is highest (0.96) at +0.55 eV. It stays above half of that from +0.38 to +1.48 eV. Within 1.5 eV of the Fermi level it is lowest (0.21) at the lower end of that range."]}, "run_times": {"this_property": ["Our DFT code, r²SCAN single point with density of states (15 atoms, 8×8×8 k-mesh, 14×14×14 k-mesh for the density of states): 45 s on 16 vCPUs (AMD EPYC)."]}}